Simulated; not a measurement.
{"formula": "La4InSbS9", "space_group": "P4_12_12", "property": "a calculation that gave no result", "of": "the band gap in LAK, TASK, mTASK or HLE17, semilocal stand-ins for a hybrid", "method": {"name": "a meta-GGA made for gaps, starting from the crystal as relaxed in r²SCAN", "program": "VASP 6.6.1", "settings": {"functional": "TASK"}, "in_general": "Each meta-GGA is self-consistent on the ground state's structure and magnetic order, without spin–orbit coupling. Against measured gaps, our mean signed errors for s–p semiconductors and for insulators over 4.5 eV were: TASK +0.1 and −0.5 eV, mTASK +0.4 and +0.5, LAK −0.2 and −2.4, HLE17 −0.3 and −1.7, and r²SCAN −0.6 and −2.5. All were low for oxides with empty d shells, and TASK averaged −0.7 in oxides and fluorides. VASP gives the levels, and our own scripts find the band edges. Any check in GPAW calls Libxc through a wrapper of our own for LAK and HLE17, and makes some of its PAW files afresh."}, "notes": ["Its times may leave out other runs that it had begun."], "structure": {"cell": {"a": 10.36, "c": 28.413}, "sites": [["La", "8b", 0.0007, 0.2333, 0.1991], ["La", "8b", 0.0101, 0.351, 0.0517], ["La", "8b", 0.0566, 0.7279, 0.9072], ["La", "8b", 0.06, 0.2748, 0.9105], ["In", "8b", 0.0122, 0.7966, 0.0468], ["Sb", "8b", 0.0085, 0.1346, 0.6935], ["S", "4a", 0.1813, 0.1813, 0], ["S", "4a", 0.8095, 0.8095, 0], ["S", "8b", 0.0033, 0.6049, 0.0981], ["S", "8b", 0.0001, 0.4967, 0.717], ["S", "8b", 0.0049, 0.983, 0.103], ["S", "8b", 0.0108, 0.1727, 0.7877], ["S", "8b", 0.0194, 0.8134, 0.8001], ["S", "8b", 0.1744, 0.7017, 0.626], ["S", "8b", 0.1869, 0.2991, 0.1273], ["S", "8b", 0.1941, 0.7982, 0.5049]], "relaxed_in": "r²SCAN", "starting_structure": "a measured one from the Crystallography Open Database"}, "notes_on_the_results": {"notes": ["It was stopped before it finished."]}, "run_times": {"this_calculation": ["VASP, TASK ground state and band-edge search, unfinished (120 atoms, 9 k-points): 20 h on 60 vCPUs (AMD EPYC)."]}}